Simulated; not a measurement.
{"formula": "Ca11Al14O32", "space_group": "C2", "property": "electronic permittivity and Born charges", "method": {"name": "HSE06 perturbation theory, with the ions held, on the structure from r²SCAN", "program": "dft", "known_error": "In our tests of HSE06 on 19 crystals without moments, the electronic permittivity was typically 2% from the measured one, and at worst 35% too low."}, "notes": ["The indices and the reflectance, at normal incidence, hold well below the gap and above the vibrations, and the polarisability is by Clausius and Mossotti's relation. A single permittivity is a mean over directions, and the single index and the reflectance follow from the mean electronic permittivity. The principal indices are listed lowest first, and the birefringence is their spread.", "Tensors have x along a and y in the plane of a and b, and a Born tensor is that of the atom at its site's listed position, with a row for each direction of the field. An element's sites are numbered in the structure's order.", "The structure's stability wasn't tested in HSE06.", "The remaining notes are on the crystal's structure and ground state.", "The gap in r²SCAN is typically 20 to 30% too narrow, by our tests."], "values": {"electronic_permittivity": 2.46, "refractive_index": 1.57, "principal_refractive_indices": [1.563, 1.572, 1.572], "birefringence": 0.01, "reflectance_below_the_gap": 0.049, "electronic_polarisability_Å3_per_formula_unit": 67.5, "electronic_permittivity_tensor": [[2.44, 0, 0.01], [0, 2.47, 0], [0.01, 0, 2.47]], "born_charges_e": [{"site": "Ca1", "mean": 2.21, "tensor": [[2.68, 0, 0.2], [0, 1.84, 0], [0.17, 0, 2.11]]}, {"site": "Ca2", "mean": 2.21, "tensor": [[2.13, 0, -0.13], [0, 1.86, 0], [-0.16, 0, 2.65]]}, {"site": "Ca3", "mean": 2.22, "tensor": [[2.13, 0, 0.16], [0, 1.82, 0], [0.21, 0, 2.71]]}, {"site": "Ca4", "mean": 2.22, "tensor": [[2.25, -0.23, -0.39], [-0.25, 2.2, 0.22], [-0.4, 0.17, 2.21]]}, {"site": "Ca5", "mean": 2.21, "tensor": [[1.85, 0.14, -0.07], [0.15, 2.53, -0.17], [-0.07, -0.19, 2.24]]}, {"site": "Ca6", "mean": 2.22, "tensor": [[2.06, -0.04, 0.33], [-0.07, 2.39, -0.11], [0.36, -0.09, 2.21]]}, {"site": "Ca7", "mean": 2.22, "tensor": [[2.07, -0.24, 0.22], [-0.22, 2.58, -0.2], [0.2, -0.26, 2.02]]}, {"site": "Al1", "mean": 2.47, "tensor": [[2.27, 0, -0.09], [0, 2.77, 0], [0, 0, 2.36]]}, {"site": "Al2", "mean": 2.5, "tensor": [[2.67, 0, -0.08], [0, 2.47, 0], [-0.13, 0, 2.36]]}, {"site": "Al3", "mean": 2.4, "tensor": [[2.53, -0.23, 0.03], [-0.21, 2.38, 0.07], [-0.02, 0.01, 2.3]]}, {"site": "Al4", "mean": 2.42, "tensor": [[2.12, 0.16, 0.08], [0.06, 2.56, 0.05], [0.16, 0.02, 2.57]]}, {"site": "Al5", "mean": 2.47, "tensor": [[2.62, 0.14, 0.29], [0.05, 2.38, 0], [0.25, -0.09, 2.41]]}, {"site": "Al6", "mean": 2.41, "tensor": [[2.3, 0.21, -0.2], [0.12, 2.4, -0.2], [-0.2, -0.21, 2.53]]}, {"site": "Al7", "mean": 2.38, "tensor": [[2.56, 0.21, 0], [0.24, 2.35, 0.06], [0.05, -0.02, 2.22]]}, {"site": "Al8", "mean": 2.45, "tensor": [[2.47, -0.04, -0.17], [-0.05, 2.31, -0.05], [-0.18, 0.01, 2.57]]}, {"site": "O1", "mean": -1.76, "tensor": [[-1.48, -0.2, -0.38], [-0.18, -2.21, -0.26], [-0.41, -0.3, -1.57]]}, {"site": "O2", "mean": -1.83, "tensor": [[-1.83, 0.33, -0.06], [0.32, -2.09, 0.21], [-0.05, 0.25, -1.57]]}, {"site": "O3", "mean": -1.82, "tensor": [[-1.71, -0.14, 0.22], [-0.2, -1.78, 0.32], [0.22, 0.29, -1.97]]}, {"site": "O4", "mean": -1.8, "tensor": [[-1.96, -0.55, 0.15], [-0.57, -1.57, 0.26], [0.12, 0.23, -1.87]]}, {"site": "O5", "mean": -1.85, "tensor": [[-2.03, -0.27, 0.01], [-0.27, -1.85, 0.03], [0.02, 0.02, -1.68]]}, {"site": "O6", "mean": -1.87, "tensor": [[-1.67, 0.06, -0.04], [0.01, -1.88, 0.21], [-0.03, 0.2, -2.06]]}, {"site": "O7", "mean": -1.83, "tensor": [[-1.95, -0.32, -0.11], [-0.33, -1.75, -0.2], [-0.1, -0.14, -1.78]]}, {"site": "O8", "mean": -1.84, "tensor": [[-1.82, 0.15, -0.17], [0.2, -1.71, 0.31], [-0.21, 0.32, -1.99]]}, {"site": "O9", "mean": -1.82, "tensor": [[-1.51, 0.04, -0.16], [0.02, -1.64, -0.16], [-0.21, -0.13, -2.31]]}, {"site": "O10", "mean": -1.82, "tensor": [[-2.21, 0.1, -0.19], [0.14, -1.65, -0.01], [-0.16, -0.01, -1.59]]}, {"site": "O11", "mean": -1.83, "tensor": [[-2.0, 0.3, -0.03], [0.28, -1.81, 0.05], [-0.04, 0.03, -1.68]]}, {"site": "O12", "mean": -1.83, "tensor": [[-1.59, 0.08, 0.05], [0.09, -2.08, -0.31], [0.08, -0.36, -1.82]]}, {"site": "O13", "mean": -1.83, "tensor": [[-1.81, 0.38, 0.04], [0.31, -2.05, -0.17], [0.02, -0.17, -1.61]]}, {"site": "O14", "mean": -1.83, "tensor": [[-2.38, -0.13, 0.2], [-0.16, -1.63, 0.05], [0.16, 0.05, -1.48]]}, {"site": "O15", "mean": -1.83, "tensor": [[-1.59, -0.04, 0.08], [-0.02, -1.66, 0.19], [0.17, 0.13, -2.23]]}, {"site": "O16", "mean": -1.83, "tensor": [[-1.24, 0.19, 0.23], [0.19, -2.08, -0.16], [0.27, -0.16, -2.17]]}]}, "structure": {"cell": {"a": 16.972, "b": 11.986, "c": 11.945, "beta": 134.74}, "sites": [["Ca", "2a", 0, 0, 0], ["Ca", "2a", 0, 0.4742, 0], ["Ca", "2b", 0, 0.7275, 0.5], ["Ca", "4c", 0.1124, 0.8637, 0.8609], ["Ca", "4c", 0.1338, 0.3558, 0.3882], ["Ca", "4c", 0.2477, 0.1111, 0.6321], ["Ca", "4c", 0.2499, 0.6098, 0.8871], ["Al", "2a", 0, 0.7359, 0], ["Al", "2b", 0, 0.9886, 0.5], ["Al", "4c", 0.017, 0.5936, 0.2498], ["Al", "4c", 0.0176, 0.1269, 0.2868], ["Al", "4c", 0.1255, 0.3592, 0.8735], ["Al", "4c", 0.2263, 0.8772, 0.2124], ["Al", "4c", 0.2325, 0.8434, 0.7496], ["Al", "4c", 0.2492, 0.6098, 0.6251], ["O", "4c", 0.0325, 0.2602, 0.7382], ["O", "4c", 0.0434, 0.4652, 0.8492], ["O", "4c", 0.0556, 0.6449, 0.1548], ["O", "4c", 0.0622, 0.0582, 0.4525], ["O", "4c", 0.0644, 0.6787, 0.748], ["O", "4c", 0.0683, 0.0458, 0.8844], ["O", "4c", 0.0948, 0.8274, 0.034], ["O", "4c", 0.1008, 0.8968, 0.6555], ["O", "4c", 0.1475, 0.5534, 0.436], ["O", "4c", 0.1497, 0.1633, 0.3613], ["O", "4c", 0.1805, 0.4235, 0.2456], ["O", "4c", 0.1918, 0.0145, 0.2232], ["O", "4c", 0.1926, 0.7106, 0.6571], ["O", "4c", 0.2148, 0.4128, 0.8607], ["O", "4c", 0.2174, 0.3052, 0.0659], ["O", "4c", 0.2189, 0.2957, 0.6302]], "relaxed_in": "r²SCAN", "starting_structure": "a calculated one from the Materials Project"}, "ground_state": {"method": "r²SCAN", "program": "dft", "energy_above_hull_meV_per_atom": 14, "magnetic_order": "none"}, "run_times": {"this_property": ["HSE06 single point (57 atoms, 4 k-points): 29 s on 16 vCPUs (AMD EPYC).", "HSE06 DFPT permittivity and Born charges with their ground state (57 atoms, 4 k-points, further k-points of its own for the field's response): 3.9 min on 32 vCPUs (Intel Xeon).", "Together these used 2.2 vCPU-hours."]}}